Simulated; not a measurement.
{"formula": "Cu3Co(PO4)4", "space_group": "Pm", "property": "relaxed structure and formation energy", "method": {"name": "r²SCAN", "program": "dft", "known_error": "On oxides and halides in our tests, it missed measured formation enthalpies by 0.07 eV per atom and volumes by 1% on average. Its competing phases and elements may have used any of our builds. Put on one zero, their energies agreed within 0.13 meV per atom in nine of ten, but about one magnetic run in fifty ended in another state."}, "notes": ["A learned potential took the relaxation's first steps, and DFT finished it. No distortion of lower symmetry was looked for, except any that an order of spins or orbitals brings, so the crystal may be unstable against one.", "The hull is built from a list of measured and predicted phases of these elements, in the same method. Most of those were relaxed by a learned potential and then loosely by DFT, which in a few left the potential's cell as it was.", "In our tests the cohesive energies of 22 transition metals missed by 0.4 eV per atom on average, and a compound carries its elements' errors in proportion.", "A label such as Cu1 counts that element's sites, in the structure's order.", "Our list of phases has no other structure of this formula, so none was compared.", "Its gap is called direct or indirect in the zone of the magnetic cell, which is twice as large as the crystal's primitive cell and folds its bands.", "r²SCAN can choose the wrong magnetic order, or give one to a crystal that really has none."], "caution": "Some of these results are doubtful; see the notes after them.", "structure": {"cell": {"a": 5.017, "b": 5.908, "c": 9.916, "beta": 93.27}, "sites": [["Cu", "1a", 0, 0, 0], ["Cu", "1a", 0.2333, 0, 0.4996], ["Cu", "1b", 0.5051, 0.5, 0.8791], ["Co", "1b", 0.8267, 0.5, 0.394], ["P", "1a", 0.4219, 0, 0.8044], ["P", "1a", 0.8061, 0, 0.2921], ["P", "1b", 0.3282, 0.5, 0.5796], ["P", "1b", 0.957, 0.5, 0.0816], ["O", "1a", 0.1108, 0, 0.3254], ["O", "1a", 0.1238, 0, 0.8286], ["O", "1a", 0.4509, 0, 0.6504], ["O", "1a", 0.7726, 0, 0.1377], ["O", "1b", 0.0185, 0.5, 0.2341], ["O", "1b", 0.2746, 0.5, 0.7302], ["O", "1b", 0.6221, 0.5, 0.5583], ["O", "1b", 0.6526, 0.5, 0.0531], ["O", "2c", 0.0943, 0.2988, 0.0149], ["O", "2c", 0.1602, 0.3065, 0.5063], ["O", "2c", 0.5796, 0.1987, 0.8697], ["O", "2c", 0.6747, 0.2094, 0.3535]], "relaxed_in": "r²SCAN", "before_relaxation": {"source": "a calculated one from the Materials Project", "space_group": "Pm", "cell": {"a": 5.133, "b": 5.986, "c": 9.998, "beta": 92.93}, "sites": [["Cu", "1a", 0, 0, 0], ["Cu", "1a", 0.2319, 0, 0.498], ["Cu", "1b", 0.5077, 0.5, 0.8787], ["Co", "1b", 0.8122, 0.5, 0.3969], ["P", "1a", 0.4313, 0, 0.8011], ["P", "1a", 0.8001, 0, 0.2926], ["P", "1b", 0.3109, 0.5, 0.582], ["P", "1b", 0.9573, 0.5, 0.0851], ["O", "1a", 0.1004, 0, 0.3237], ["O", "1a", 0.1382, 0, 0.8284], ["O", "1a", 0.4569, 0, 0.6469], ["O", "1a", 0.7658, 0, 0.1375], ["O", "1b", 0.0121, 0.5, 0.2372], ["O", "1b", 0.2657, 0.5, 0.7342], ["O", "1b", 0.5997, 0.5, 0.5579], ["O", "1b", 0.6588, 0.5, 0.0534], ["O", "2c", 0.0979, 0.3001, 0.019], ["O", "2c", 0.1425, 0.3068, 0.5117], ["O", "2c", 0.5901, 0.198, 0.8648], ["O", "2c", 0.6682, 0.2082, 0.3535]]}}, "values": {"formation_energy_eV_per_atom": -1.628, "energy_above_hull_meV_per_atom": 89, "cohesive_energy_eV_per_atom": 4.77, "band_gap_eV": 0.09, "gap_is_direct": true, "least_direct_gap_eV": 0.09, "density_g_per_cm3": 3.56, "volume_Å3_per_atom": 12.23, "magnetic_order": "antiferromagnetic", "kind_of_order_is_decided_in_this_method": true, "net_moment_μB_per_formula_unit": 0.0, "dimensions_of_bonding": 3, "is_polar": true, "nearest_neighbours_Å": {"P–O": 1.5, "Cu–O": 1.8, "Co–O": 1.9}, "neighbours": {"Cu1, Cu2 and Cu3": "4 O at 1.80 to 1.85 Å [CuO₄, with angles of 89 to 164°]", "Co": "6 O (4 at 1.90 to 1.97 and 2 at 2.27 Å)", "P1, P2, P3 and P4": "4 O at 1.50 to 1.57 Å", "O1, O2, O3, O4, O6, O8, O9 and O11": "1 P at 1.53 to 1.55 Å and 1 Cu at 1.80 to 1.84 Å (P–O–Cu 119 to 137°)", "O5, O7 and O12": "1 P at 1.50 to 1.54 Å and 1 Co at 1.90 to 1.97 Å (P–O–Co 129 to 138°)", "O10": "1 P at 1.57 Å, 1 Cu at 1.85 Å (P–O–Cu 129°) and 1 Co at 2.27 Å"}, "shortest_distances_of_other_pairs_Å": {"Cu–Co": 3.71, "Cu–Cu": 4.0}, "lowest_mixture_of_other_formulas": [{"formula": "Cu2P2O7", "space_group": "C2/c", "share_of_atoms": 0.688, "formation_energy_eV_per_atom": -1.811, "structure_is_from": "the Materials Project"}, {"formula": "CoPO4", "space_group": "Cmcm", "share_of_atoms": 0.25, "formation_energy_eV_per_atom": -1.882, "structure_is_from": "the Materials Project"}, {"formula": "O2", "space_group": "C2/m", "share_of_atoms": 0.062, "formation_energy_eV_per_atom": -0.028, "structure_is_from": "the Materials Project"}], "energy_above_that_mixture_meV_per_atom": 89}, "notes_on_the_results": {"notes": ["Through their 4 O, Cu1 and Cu3 each share corners with 4 P. Through its 4 O, Cu2 shares corners with 2 Co and 4 P. Through its 6 O, Co shares an edge with 1 P, and corners with 2 Cu and 4 P. Through its 4 O, each P shares an edge with 0 to 1 Co, and corners with 2 to 4 Cu and 0 to 2 Co.", "The formation energy is relative to fcc Cu, ferromagnetic fcc Co (lower in r²SCAN than its usual form), black P (measured enthalpies usually start from red P or else from white P, which lies higher) and O₂ molecules.", "Without a U, the gap in r²SCAN of a compound with moments on an open d shell can be several times too narrow."]}, "run_times": {"relaxation_and_ground_state": ["The learned potential PET-OMat, first guess at the structure, which DFT may not use (24 atoms): 11 s on 4 vCPUs (AMD EPYC).", "r²SCAN single point, 18 runs: from 12 s (24 atoms, 96 k-points, light settings) to 3.3 min (48 atoms, 180 k-points, spin-polarised) on 16 vCPUs, summing to 18 min.", "r²SCAN relaxation, 2 runs (spin-polarised): 3.1 min (24 atoms, 140 k-points, 7 steps) and 3.5 min (48 atoms, 96 k-points, 5 steps) on 16 vCPUs (Intel Xeon).", "r²SCAN single point with band energies, 2 runs (48 atoms, 180 k-points, spin-polarised): 6.1 min (bands at 108 k-points) and 7.5 min (bands at 48 k-points) on 16 vCPUs (Intel Xeon).", "Together these used 10 vCPU-hours."]}}